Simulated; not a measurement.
{"formula": "Ca2GaF7", "space_group": "Pnma", "property": "electric field gradients and quadrupole couplings", "method": {"name": "r²SCAN", "program": "dft", "known_error": "In our tests on 74 crystals, 83 quadrupole couplings of various elements lay typically 10% from the measured ones, and within 25% four times in five, though small ones can be far off."}, "notes": ["The gradients are for atoms at rest. Vzz is the tensor's principal value of largest size. A coupling is the size of eQVzz/h, for the isotope's tabulated quadrupole moment Q (Stone, IAEA, INDC(NDS)-0833, 2021). A site's number counts its element's sites in the structure's order.", "The remaining notes are on the crystal's structure and ground state.", "The gap of a halide in r²SCAN is typically 25 to 35% too narrow, by our tests."], "values": {"sites": {"Ca1": {"Vzz_1e21_V_per_m2": 1.99, "asymmetry": 0.8, "isotope": "43Ca", "quadrupole_coupling_size_MHz": 1.96, "highest_NQR_line_MHz": 0.392}, "Ca2": {"Vzz_1e21_V_per_m2": 2.42, "asymmetry": 0.79, "isotope": "43Ca", "quadrupole_coupling_size_MHz": 2.38, "highest_NQR_line_MHz": 0.476}, "Ga": {"Vzz_1e21_V_per_m2": 1.85, "asymmetry": 0.71, "Vzz_axis": "along b", "isotope": "69Ga", "quadrupole_coupling_size_MHz": 7.66, "highest_NQR_line_MHz": 4.14}, "F1": {"Vzz_1e21_V_per_m2": 8.73, "asymmetry": 0.53}, "F2": {"Vzz_1e21_V_per_m2": 9.17, "asymmetry": 0.21}, "F3": {"Vzz_1e21_V_per_m2": -2.34, "asymmetry": 0.77}, "F4": {"Vzz_1e21_V_per_m2": 8.57, "asymmetry": 0.4}, "F5": {"Vzz_1e21_V_per_m2": 7.6, "asymmetry": 0.34}}}, "structure": {"cell": {"a": 7.782, "b": 7.072, "c": 9.676}, "sites": [["Ca", "4c", 0.1196, 0.25, 0.2429], ["Ca", "4c", 0.3088, 0.25, 0.896], ["Ga", "4c", 0.3161, 0.25, 0.5567], ["F", "4c", 0.0435, 0.25, 0.0118], ["F", "4c", 0.0949, 0.25, 0.6289], ["F", "4c", 0.3765, 0.25, 0.1293], ["F", "8d", 0.1238, 0.5675, 0.1909], ["F", "8d", 0.2484, 0.5698, 0.9203]], "relaxed_in": "r²SCAN", "starting_structure": "a guess, made by putting other elements into another crystal's structure, and relaxing or resizing it with learned potentials"}, "ground_state": {"method": "r²SCAN", "program": "dft", "energy_above_hull_meV_per_atom": 1, "magnetic_order": "none"}, "notes_on_the_results": {"notes": ["By Löwdin's projections, Ga's p orbital along the axis of Vzz holds 0.36 electrons, and the two across it 0.38 each on average. These counts move charge from anions to cations, so they compare only between sites with like neighbours, and to about 0.03 electron. In our tests an imbalance of under 0.2 electron followed the gradient poorly."]}, "run_times": {"this_property": ["r²SCAN single point with electric field gradients (40 atoms, 72 k-points): 14 s on 16 vCPUs (AMD EPYC).", "r²SCAN single point (40 atoms, 72 k-points): 22 s on 16 vCPUs (AMD EPYC).", "Together these used 9.6 vCPU-minutes."]}}